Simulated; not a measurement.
{"formula": "AlGe", "space_group": "Cmc2_1", "property": "plasma frequency and Fermi velocity", "method": {"name": "r²SCAN", "program": "The DFT code and BoltzTraP2 26.3.1", "known_error": "In our tests on 28 metals, its plasma frequencies missed the measured ones by 13% in the median and were mostly too high, most of all in the magnets Fe and FeSn, at 1.7 and 2.6 times the measured."}, "notes": ["BoltzTraP2 interpolated the bands from 404 irreducible k-points. The sums over the Fermi surface are at 300 K, without spin–orbit coupling. The plasma frequency is Drude's, unscreened. All electrons are taken to have one mean free path λ, which isn't calculated. Correlations that make electrons heavier are left out."], "caution": "Some of these results are doubtful; see the notes after them.", "values": {"plasma_frequency_eV": 5.4, "rms_fermi_velocity_1e5_m_per_s": 13.2, "resistivity_times_mean_free_path_1e-16_ohm_m2": 25.3, "lowest_plasma_frequency_eV": 1.56, "highest_plasma_frequency_eV": 9.06, "resistivity_times_mean_free_path_along_best_axis_1e-16_ohm_m2": 9.53, "resistivity_times_mean_free_path_along_worst_axis_1e-16_ohm_m2": 179}, "structure": {"cell": {"a": 3.004, "b": 7.944, "c": 7.234}, "sites": [["Al", "4a", 0, 0.1482, 0], ["Ge", "4a", 0, 0.1299, 0.343]], "relaxed_in": "r²SCAN", "starting_structure": "a calculated one from the Alexandria database"}, "ground_state": {"method": "r²SCAN", "program": "dft", "energy_above_hull_meV_per_atom": 70, "magnetic_order": "none"}, "notes_on_the_results": {"notes": ["The plasma frequency is 9.06 eV along a, 1.74 along c and 1.56 along b, with a root mean square of 5.40. On their own k-mesh, these sums have 0.14 states per eV and atom at the Fermi level.", "The resistivity times λ is 9.53 × 10⁻¹⁶ Ω m² along a, 125 along c and 179 along b, with a harmonic mean of 25.3.", "Its free electrons move almost only along one direction. Such a metal often opens a gap by a Peierls distortion, which needs a larger cell or less symmetry than the relaxation allows."]}, "run_times": {"this_property": ["r²SCAN single point with band energies, 3 runs (4 atoms, 600 k-points): from 12 s (bands at 168 k-points) to 19 s (bands at 320 k-points) on 4 vCPUs, summing to 47 s.", "BoltzTraP2, band interpolation and Boltzmann transport, 2 runs (4 atoms, 4 bands): 9 s (168 irreducible k-points) and 9 s (404 irreducible k-points) on 4 vCPUs (AMD EPYC).", "Together these used 4.3 vCPU-minutes."]}}